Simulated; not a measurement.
{"material": "amorphous Zn₇₄Hf₁₅Sn₁₁ oxide", "nominal_atomic_percent": {"Hf": 6.64, "O": 55.75, "Sn": 4.87, "Zn": 32.74}, "how_its_cells_were_made": "The learned potential PET-MAD-S 1.6 cooled 6 melts of about 101 atoms (starting temperature 2300 to 2700 K) at 57 to 150 K/ps, with its pressure corrected to DFT's, to 45% of their starting temperature, and then to 300 K in a few ps. VASP, in r²SCAN+rVV10 without spin, then relaxed each glass's atoms and volume at 0 K. Springs kept the hot anions from pairing. So fast a quench leaves more disorder than a real glass has, and the composition may really crystallise or unmix.", "cell": "Number 3 of 6. One cell's values scatter about the glass's.", "atoms_in_the_cell": {"Hf": 7, "O": 57, "Sn": 5, "Zn": 33}, "structure": {"method": "A learned potential's quench, last relaxed in r²SCAN+rVV10 by our DFT code.", "cubic_cell_side_angstrom": 10.649, "positions_angstrom": {"Hf": [[10.52, 2.8, 0.77], [8.05, 10.28, 0.02], [10.51, 3.53, 6.72], [10.04, 9.06, 6.21], [9.79, 8.04, 3.11], [6.44, 9.9, 7.8], [2.3, 3.44, 9.04]], "O": [[4.98, 0.9, 3.77], [8.84, 9.35, 1.87], [6.67, 5.71, 0.26], [0.6, 3.18, 2.73], [9.0, 7.73, 4.99], [8.74, 1.59, 0.26], [9.11, 4.9, 7.41], [3.64, 8.94, 3.64], [6.01, 1.87, 1.1], [10.27, 6.25, 2.17], [0.3, 0.96, 1.72], [6.41, 5.93, 5.45], [3.56, 4.95, 8.68], [1.43, 4.08, 0.17], [1.74, 0.91, 4.3], [3.84, 7.61, 0.28], [8.47, 1.42, 3.38], [7.11, 8.75, 9.38], [3.47, 3.32, 3.11], [8.39, 10.08, 6.79], [6.61, 9.19, 4.03], [3.37, 0.32, 1.43], [8.94, 3.88, 1.87], [0.97, 8.61, 2.15], [7.92, 6.85, 2.61], [1.6, 2.57, 7.27], [5.9, 0.59, 6.38], [6.23, 9.54, 1.07], [6.38, 3.2, 8.83], [1.0, 8.0, 5.1], [9.79, 9.85, 9.82], [10.02, 2.22, 5.35], [2.84, 7.51, 7.59], [6.12, 5.97, 8.07], [1.04, 6.85, 9.96], [5.22, 6.65, 2.87], [1.05, 4.95, 7.94], [4.26, 4.41, 0.55], [6.96, 0.62, 9.21], [4.19, 2.79, 5.89], [3.69, 2.02, 9.31], [0.79, 9.98, 7.45], [8.98, 6.88, 10.15], [6.44, 3.66, 3.22], [10.07, 10.0, 4.31], [0.93, 1.82, 9.86], [3.35, 5.99, 5.46], [1.91, 9.58, 10.22], [5.63, 8.49, 6.4], [9.48, 4.25, 10.08], [0.66, 4.96, 5.34], [4.56, 9.85, 8.68], [7.15, 2.96, 6.07], [3.23, 10.28, 6.03], [2.23, 5.94, 2.64], [9.42, 2.13, 7.9], [10.51, 7.4, 7.52]], "Sn": [[10.16, 5.82, 8.92], [8.55, 5.62, 1.06], [10.52, 1.4, 3.63], [4.94, 9.94, 5.0], [1.53, 6.49, 6.4]], "Zn": [[2.59, 4.29, 1.66], [5.57, 2.46, 7.22], [0.57, 8.63, 9.1], [5.35, 4.71, 9.46], [2.86, 9.49, 7.78], [8.22, 2.76, 9.3], [10.61, 0.74, 8.58], [2.6, 0.72, 10.28], [7.14, 7.69, 5.33], [7.66, 2.48, 2.0], [7.27, 4.81, 6.8], [0.54, 4.97, 3.42], [4.8, 6.61, 6.76], [3.49, 6.98, 3.69], [5.92, 2.43, 4.62], [1.25, 6.81, 1.2], [6.42, 8.11, 2.36], [5.1, 3.4, 1.91], [8.34, 1.45, 6.33], [7.19, 6.87, 9.33], [5.27, 0.3, 1.94], [3.03, 1.45, 2.99], [5.09, 8.91, 10.23], [4.89, 6.15, 1.07], [8.05, 10.3, 3.56], [2.93, 6.66, 9.38], [2.84, 9.06, 1.43], [0.3, 9.96, 0.83], [1.97, 9.58, 4.51], [6.66, 5.49, 3.62], [5.5, 1.77, 9.9], [2.67, 1.52, 6.05], [3.52, 4.2, 4.82]]}}, "density": {"method": "The volume that VASP's r²SCAN+rVV10 gave after the learned potential's quench.", "known_error": "It was 4% from the measured density (root mean square) in 45 oxide glasses and dense films.", "g_per_cm3": 6.75}, "thermal_conductivity": {"method": "Calculated by the harmonic theory of Allen and Feldman, in r²SCAN+rVV10 without spin, by our plane-wave PAW DFT code. That relaxed the cell's atoms again at its volume, to 0.003 eV/Å, and found its force constants by perturbation theory, at 500 eV and Γ. They were interpolated to 4×4×4 wavevectors, with the long-ranged forces of the Born charges. A mode's diffusivity sums its couplings to the others by the heat flux, and we gave that sum's delta function a Gaussian's standard deviation of 0.96 meV, which is four spacings of the lower half of the modes. The modes have Bose–Einstein statistics, and the structure is frozen at every temperature. Anharmonicity, the long free paths of sound waves, any electrons' heat and a film's interfaces are left out.", "known_error": "It usually reads low, and it failed its check on films. For about 55 bulk oxide glasses at room temperature, it gave a median 0.8 of the measured value, and 0.65 to 1.1 for eight in ten. About a quarter of those were measured as diffusivities, which we multiplied by our own heat capacities. For 19 oxide and nitride films the median was 0.8 too, but that range was 0.5 to 1.6, and it predicted the changes between one laboratory's films no better than assuming none. In–Zn and In–Ga–Zn oxides read 0.45 to 0.75, and no oxide of Hf or Zr could be checked. Other temperatures are nearly unchecked, and the cold values can be much lower still, as Si₃N₄'s was at 100 K.", "at_300_k_w_per_m_k": 0.82, "along_x_y_and_z_at_300_k_w_per_m_k": [0.837, 0.808, 0.815], "by_temperature_w_per_m_k": {"100 K": 0.456, "150 K": 0.6, "200 K": 0.701, "250 K": 0.771, "300 K": 0.82, "400 K": 0.879, "500 K": 0.911, "600 K": 0.929}}, "dielectric_response": {"method": "Perturbation theory in r²SCAN+rVV10 by our DFT code, on a shifted 2×2×2 mesh, with the ions' part from the harmonic modes at Γ. One soft mode can dominate that part in a cell.", "known_error": "These weren't themselves checked against measurements. In 356 oxide cells both constants were a median 2% above those of a method in VASP, whose static constant erred by about 25% against measured oxides. That one was 1.6 to 1.8 times too high for five of nine films with much La or Zr, and only 0.4 to 0.6 of the four highest measured constants, those of Nb₂O₅, SrTa₂O₆, LaLuO₃ and a bismuth borate.", "electronic_dielectric_constant": 4.29, "static_dielectric_constant": 15.2, "mean_born_charges_e": {"Hf": 4.94, "O": -2.2, "Sn": 4.07, "Zn": 2.14}}, "notes_on_the_results": {"remarks": ["1 of the 6 melts showed Bragg peaks at first, and ended amorphous only when cooled again, faster."]}, "run_times": ["r²SCAN+rVV10 relaxation, perturbation theory with a field and Allen–Feldman sums in our DFT code (102 atoms): 634 s on 16 vCPUs (AMD EPYC)."]}